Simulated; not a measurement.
{"formula": "LiScVCl6", "space_group": "P-31c", "property": "effective masses", "method": {"name": "r²SCAN+U without spin–orbit coupling or phonons, as the bare bands' conductivity masses, averaged over each edge's carriers at 300 K", "program": "The DFT code and BoltzTraP2 26.3.1"}, "notes": ["A carrier's mass is the harmonic mean over directions.", "The distance to the next band is the least at one k-point, among the states within 0.1 eV of the edge.", "A density-of-states mass is that of one band with both spins which would hold as many carriers.", "The moments are held in their order, which a real crystal may have lost at 300 K. Another order, even of nearly the same energy, can halve or double a heavy mass.", "Values are capped at 50 mₑ. A heavier mass is only rough, and the interpolation's noise can make it far too light.", "These masses can depend strongly on the U, and with the same U two codes differed by a quarter in one of our tests. Real carriers in such a crystal may hop as small polarons, which are left out.", "Coordinates of k are in the reciprocal axes of the conventional cell.", "The remaining notes are on the crystal's structure and ground state.", "In our tests on five chlorides and bromides, the gap in r²SCAN with a U was up to 1.5 eV too narrow.", "r²SCAN+U can choose the wrong magnetic order, or give one to a crystal that really has none."], "caution": "Some of these results are doubtful; see the notes after them.", "values": {"electron_mass_mₑ": 6.2, "electron_masses_by_direction_mₑ": {"in the ab plane": 4.2, "along c": "over 50"}, "electron_density_of_states_mass_mₑ": 11, "effective_density_of_conduction_states_at_300_K_per_cm3": 9e+20, "conduction_bottom_at": "M", "distance_to_the_next_conduction_band_of_its_spin_eV": 0.0, "distance_to_the_conduction_bottom_of_the_other_spin_eV": 0.07, "hole_mass_mₑ": 16, "hole_masses_by_direction_mₑ": {"in the ab plane": 18, "along c": 12}, "hole_density_of_states_mass_mₑ": 17, "effective_density_of_valence_states_at_300_K_per_cm3": 1.7e+21, "valence_top_at": "near k = (0.38, −0.14, 0.42)", "distance_to_the_next_valence_band_of_its_spin_eV": 0.0, "distance_to_the_valence_top_of_the_other_spin_eV": 2.03}, "structure": {"cell": {"a": 6.276, "c": 11.693}, "sites": [["Li", "2b", 0, 0, 0], ["Sc", "2c", "1/3", "2/3", 0.25], ["V", "2d", "2/3", "1/3", 0.25], ["Cl", "12i", -0.0004, 0.3447, 0.6292]], "relaxed_in": "r²SCAN+U (U = 1 eV on V)", "starting_structure": "a calculated one from the Alexandria database"}, "ground_state": {"method": "r²SCAN+U", "program": "dft", "energy_above_hull_meV_per_atom": 13, "magnetic_order": "ferromagnetic", "kind_of_order_is_decided_in_this_method": false}, "notes_on_the_results": {"notes": ["Electrons, whose edge lies at M: 4.24 mₑ in the ab plane and 67 along c, with a harmonic mean of 6.17. Their density-of-states mass, that of one band with both spins which would hold as many carriers as all their valleys do, is 10.9 mₑ. At the edge's own wavevector, the next band of its spin lies 0.02 eV higher. Among the states within 0.1 eV of the edge, that vertical distance falls to zero. The other spin's edge lies about 0.07 eV higher.", "HSE06 puts the conduction bottom at L, so the electrons' masses may differ from these.", "HSE06 puts the valence top at L, so the holes' masses may differ from these.", "A check of the slopes at some points suggests that the interpolation makes the holes about 9% too heavy.", "The remaining notes are on the crystal's structure and ground state.", "The magnetic order is undecided, since the lowest states are too close to rank with confidence."], "on_the_method": {"known_error": "We have no test on magnets or on bands as narrow as its electrons' and holes', whose masses depend strongly on the functional and the U, and whose real carriers often hop as small polarons."}}, "run_times": {"this_property": ["r²SCAN+U single point with band energies, 5 runs (18 atoms, 144 k-points, spin-polarised): from 14 s (bands at 1 k-point) to 92 s (bands at 320 k-points) on 16 vCPUs (Intel Xeon), summing to 4.7 min.", "BoltzTraP2, band interpolation and Boltzmann transport (18 atoms, 18 bands, 116 irreducible k-points): 5 s on 4 vCPUs (AMD EPYC).", "Together these used 76 vCPU-minutes."]}}